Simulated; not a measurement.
{"formula": "ScPt5", "space_group": "C2/m", "property": "plasma frequency and Fermi velocity", "method": {"name": "r²SCAN", "program": "The DFT code and BoltzTraP2 26.3.1", "known_error": "In our tests on 28 metals, its plasma frequencies missed the measured ones by 13% in the median and were mostly too high, most of all in the magnets Fe and FeSn, at 1.7 and 2.6 times the measured."}, "notes": ["BoltzTraP2 interpolated the bands from 1690 irreducible k-points. The sums over the Fermi surface are at 300 K, without spin–orbit coupling. The plasma frequency is Drude's, unscreened. All electrons are taken to have one mean free path λ, which isn't calculated. Correlations that make electrons heavier are left out."], "caution": "The crystal's structure or ground state is in some doubt; see the notes after the results.", "structure": {"cell": {"a": 8.915, "b": 3.976, "c": 5.583, "beta": 108.02}, "sites": [["Sc", "2a", 0, 0, 0], ["Pt", "2c", 0, 0, 0.5], ["Pt", "4i", 0.3326, 0, 0.1719], ["Pt", "4i", 0.3366, 0, 0.6726]], "relaxed_in": "r²SCAN", "starting_structure": "a calculated one from the Alexandria database"}, "values": {"plasma_frequency_eV": 3.72, "rms_fermi_velocity_1e5_m_per_s": 3.11, "resistivity_times_mean_free_path_1e-16_ohm_m2": 12.9, "lowest_plasma_frequency_eV": 3.14, "highest_plasma_frequency_eV": 4.25, "resistivity_times_mean_free_path_along_best_axis_1e-16_ohm_m2": 10.9, "resistivity_times_mean_free_path_along_worst_axis_1e-16_ohm_m2": 17.0}, "ground_state": {"method": "r²SCAN", "program": "dft", "energy_above_hull_meV_per_atom": 51, "magnetic_order": "none"}, "notes_on_the_results": {"notes": ["The plasma frequency is 4.25 eV along c, 3.69 along b and 3.14 normal to the bc plane, with a root mean square of 3.72. On their own k-mesh, these sums have 0.86 states per eV and atom at the Fermi level.", "The resistivity times λ is 10.9 × 10⁻¹⁶ Ω m² at 3° from c, 12.1 along b and 17.0 at 3° from the normal to the bc plane, with a harmonic mean of 12.9.", "The remaining notes are on the crystal's structure and ground state.", "Another structure of this formula, one from Alexandria in space group Cmmm, lies 45 meV per atom below the crystal."]}, "run_times": {"this_property": ["r²SCAN single point with band energies, 6 runs (6 atoms, 480 k-points): from 5 s (bands at 262 k-points) to 7 s (bands at 845 k-points) on 16 vCPUs (AMD EPYC), summing to 36 s.", "BoltzTraP2, band interpolation and Boltzmann transport, 3 runs (6 atoms, 7 bands): from 8 s (262 irreducible k-points) to 16 s (1,690 irreducible k-points) on 4 vCPUs (Intel Xeon), summing to 32 s.", "Together these used 12 vCPU-minutes."]}}